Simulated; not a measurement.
{"formula": "WN2", "space_group": "Fd-3m", "property": "Bader charges", "method": {"name": "r²SCAN, with Bader's analysis of the density", "program": "our DFT code", "known_error": "In our tests on over 100 crystals, our DFT code's and VASP's mean charges of an element differed by 0.01 e in the median, and by about 0.3 e at most, in perchlorates, where our DFT code's match a calculation with all the electrons."}, "notes": ["A Bader charge is not an oxidation state: in a salt it's usually smaller, and in an alloy it also counts how the atoms share the space.", "Our own script averages the atoms' charges, and gives any maximum of the density on a bond between two like atoms of a non-metal or metalloid to those atoms.", "The values leave out spin–orbit coupling."], "caution": "The crystal's structure or ground state is in some doubt; see the notes after the results.", "structure": {"origin_choice": 2, "cell": {"a": 8.504}, "sites": [["W", "8a", 0.125, 0.125, 0.125], ["N", "16c", 0, 0, 0]], "relaxed_in": "r²SCAN", "starting_structure": "a calculated one from the Materials Project"}, "values": {"mean_charges_e": {"W": 2.64, "N": -1.32}, "mean_basin_volumes_Å3": {"W": 13.3, "N": 21.2}}, "ground_state": {"method": "r²SCAN", "program": "our DFT code", "energy_above_hull_meV_per_atom": 166, "magnetic_order": "none"}, "notes_on_the_results": {"notes": ["The basins leave out 27% of the cell, where the density is under 0.001 electrons per bohr³.", "The remaining notes are on the crystal's structure and ground state.", "The crystal's relaxation began in space group Pna2_1 with 12 atoms in the primitive cell, and ended within 0.03 Å of the higher symmetry of space group Fd-3m.", "Another structure of this formula, one from the Materials Project in space group P6_3/mmc, lies 59 meV per atom below the crystal.", "At its size, the gap in r²SCAN is typically 20 to 40% too narrow, by our tests, and can be under half the real one."]}, "run_times": {"this_property": ["Our DFT code, r²SCAN single point with Bader charges (6 atoms, 6×6×6 k-mesh): 5 s on 4 vCPUs (AMD EPYC)."]}}